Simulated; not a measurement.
{"formula": "MgVO3", "space_group": "P-1", "property": "Bader charges", "method": {"name": "r²SCAN+U (U = 1 eV on V), with Bader's analysis of the density", "program": "our DFT code", "known_error": "In our tests on over 100 crystals, our DFT code's and VASP's mean charges of an element differed by 0.01 e in the median, and by about 0.3 e at most, in perchlorates, where our DFT code's match a calculation with all the electrons."}, "notes": ["Sites are numbered by element in the order of the structure's list, and are given only where an element's atoms differ by 0.05 e or more.", "A Bader charge is not an oxidation state: in a salt it's usually smaller, and in an alloy it also counts how the atoms share the space.", "Our own script averages the atoms' charges, and gives any maximum of the density on a bond between two like atoms of a non-metal or metalloid to those atoms.", "The remaining notes are on the crystal's structure and ground state.", "r²SCAN+U can choose the wrong magnetic order, or give one to a crystal that really has none.", "A U can give moments to a compound with one d electron that really has none, as it does the metal SrVO₃, and VO₂, whose ions really pair.", "With a U, an order of the d orbitals can distort a crystal far more than it really does."], "caution": "The crystal's structure or ground state is in some doubt; see the notes after the results.", "values": {"mean_charges_e": {"Mg": 1.76, "V": 2.2, "O": -1.32}, "charges_of_unlike_sites_e": {"O1": -1.28, "O2": -1.33, "O3": -1.35}, "mean_basin_volumes_Å3": {"Mg": 4.7, "V": 6.9, "O": 12.8}}, "structure": {"cell": {"a": 4.935, "b": 5.025, "c": 5.398, "alpha": 62.42, "beta": 64.27, "gamma": 61.15}, "sites": [["Mg", "2i", 0.1499, 0.1411, 0.0675], ["V", "2i", 0.3564, 0.3368, 0.4483], ["O", "2i", 0.0753, 0.4438, 0.2646], ["O", "2i", 0.2704, 0.9363, 0.7396], ["O", "2i", 0.4661, 0.7229, 0.2617]], "relaxed_in": "r²SCAN+U (U = 1 eV on V)", "starting_structure": "a calculated one from the Alexandria database"}, "ground_state": {"method": "r²SCAN+U", "program": "our DFT code", "energy_above_hull_meV_per_atom": 21, "magnetic_order": "antiferromagnetic"}, "notes_on_the_results": {"notes": ["The remaining notes are on the crystal's structure and ground state.", "The crystal's relaxation began in space group R-3 with 10 atoms in the primitive cell, and didn't keep that symmetry.", "The crystal lies 21 meV per atom above another structure of this formula, one from the Materials Project in space group Cmcm.", "Against the structure on which the magnetic orders were first compared, the lowest one's relaxation strains the crystal by up to 2.4% and shifts atoms by up to 0.08 Å."]}, "run_times": {"this_property": ["Our DFT code, r²SCAN+U single point with Bader charges (20 atoms, 224 k-points, spin-polarised): 42 s on 16 vCPUs (Intel Xeon)."]}}